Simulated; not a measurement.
{"formula": "Ca2ZnAs2", "space_group": "Cmc2_1", "property": "effective masses", "method": {"name": "r²SCAN without spin–orbit coupling or phonons, as the bare bands' conductivity masses, averaged over each edge's carriers at 300 K", "program": "Our DFT code and BoltzTraP2 26.3.1", "known_error": "In our tests against HSE06 with spin–orbit coupling, r²SCAN's mean masses were 8% off for the electrons of 12 semiconductors and 13% off for the holes of nine, which were mostly too light."}, "notes": ["A carrier's mass is the harmonic mean over directions.", "The distance to the next band is the least at one k-point, among the states within 0.1 eV of the edge.", "Coordinates of k are in the reciprocal axes of the conventional cell.", "The remaining notes are on the crystal's structure and ground state.", "The gap in r²SCAN is typically 20 to 30% too narrow, by our tests."], "caution": "The crystal's structure or ground state is in some doubt; see the notes after the results.", "values": {"electron_mass_mₑ": 0.35, "electron_masses_by_direction_mₑ": {"along a": 0.15, "along c": 0.85, "along b": 1.3}, "electron_density_of_states_mass_mₑ": 0.54, "effective_density_of_conduction_states_at_300_K_per_cm3": 9.9e+18, "conduction_bottom_at": "zone-boundary point k = (0, 1, 0)", "distance_to_the_next_conduction_band_eV": 0.52, "hole_mass_mₑ": 0.52, "hole_masses_by_direction_mₑ": {"along a": 0.29, "along b": 0.7, "along c": 1.2}, "hole_density_of_states_mass_mₑ": 0.64, "effective_density_of_valence_states_at_300_K_per_cm3": 1.3e+19, "valence_top_at": "Γ", "distance_to_the_next_valence_band_eV": 0.0}, "structure": {"cell": {"a": 4.188, "b": 15.888, "c": 7.13}, "sites": [["Ca", "4a", 0, 0.0303, 0], ["Ca", "4a", 0, 0.2037, 0.3334], ["Zn", "4a", 0, 0.4063, 0.1542], ["As", "4a", 0, 0.1706, 0.7426], ["As", "4a", 0, 0.4361, 0.7914]], "relaxed_in": "r²SCAN", "starting_structure": "a calculated one, made by putting other elements into a structure from the Materials Project or the Crystallography Open Database and relaxing it with the learned potential PET-OMat"}, "ground_state": {"method": "r²SCAN", "program": "our DFT code", "energy_above_hull_meV_per_atom": 0, "magnetic_order": "none"}, "notes_on_the_results": {"notes": ["The remaining notes are on the crystal's structure and ground state.", "Only estimates put some other structures of this formula higher, so one may still be lower. They rest partly on a stored DFT result in ABINIT's r²SCAN, shifted by a fit to the scale of our DFT code's r²SCAN, and partly on a structure that a learned potential relaxed, and DFT didn't."]}, "run_times": {"this_property": ["Our DFT code, r²SCAN single point with band energies (10 atoms, 48 k-points, bands at 51 k-points): 21 s on 4 vCPUs (AMD EPYC).", "Our DFT code, r²SCAN single point with band energies, 5 runs (10 atoms, 48 k-points): from 17 s (bands at 248 k-points) to 21 s (bands at 145 k-points) on 16 vCPUs (AMD EPYC), summing to 91 s.", "BoltzTraP2, band interpolation and Boltzmann transport (10 atoms, 5 bands, 670 irreducible k-points): 20 s on 4 vCPUs (Intel Xeon).", "Together these used 27 vCPU-minutes."]}}